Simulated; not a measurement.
{"formula": "Rb4GeSiSe6", "space_group": "Cm", "property": "orbital make-up of the electronic states", "method": {"name": "r²SCAN+rVV10, with Löwdin's projections of the states", "program": "our DFT code", "known_error": "In our tests on 61 crystals, our DFT code and VASP agreed within 0.05 eV on a centre and 1 point on a share nine times in ten, but another choice of orbitals often changes a share by 10 to 60% of itself, and typically moves a centre by 0.1 eV, or by 0.3 for an early metal's d and 0.7 for a metal's p."}, "notes": ["Our DFT code projects the states on free atoms' orbitals, made orthogonal by Löwdin's method, and our own script averages over energy, so counts and shares are approximate.", "A shell's centre is the mean energy of the middle 80% of its filled states, over all its element's atoms, and its marks are the means around their 10% and 90% points. Its count includes its share of the bonds, so a formally empty shell has one too.", "Energies are from the valence-band top, and states are counted down to −17 eV. A shell may have gaps between its marks, so its centre is a mean and needn't be a level. Weight in a distant band can pull a mark far out, and the centre too.", "The shares of the highest filled and the lowest empty state are means over any states that are degenerate with them. Those within 0.3 eV can differ, since a flatter band nearby can outweigh that state.", "The rest of the states lies in shells that aren't named, such as most elements' outer s, or in no orbital, as between the atoms. Most metals' empty p shells aren't projected on, so their neighbours' counts and shares take in part of that weight.", "These states are calculated without spin–orbit coupling, which would split Rb 4p and Se 4p.", "The remaining notes are on the crystal's structure and ground state.", "The gap in r²SCAN+rVV10 is typically 20 to 30% too narrow, by our tests."], "structure": {"cell": {"a": 13.694, "b": 7.091, "c": 9.894, "beta": 124.21}, "sites": [["Rb", "2a", 0, 0, 0], ["Rb", "2a", 0.1716, 0, 0.7337], ["Rb", "2a", 0.3894, 0, 0.547], ["Rb", "2a", 0.7789, 0, 0.1855], ["Ge", "2a", 0.7027, 0, 0.5525], ["Si", "2a", 0.466, 0, 0.1831], ["Se", "2a", 0.2881, 0, 0.1399], ["Se", "2a", 0.4739, 0, 0.9649], ["Se", "2a", 0.6939, 0, 0.7772], ["Se", "2a", 0.8852, 0, 0.5928], ["Se", "4b", 0.0798, 0.2519, 0.3615]], "relaxed_in": "r²SCAN+rVV10", "starting_structure": "a calculated one from the Open Quantum Materials Database"}, "values": {"filled_shells": {"Rb 4p": {"electrons_per_atom": 6.0, "centre_eV": -10.31, "lower_mark_eV": -10.5, "upper_mark_eV": -10.2}, "Ge 4s": {"electrons_per_atom": 1.3, "centre_eV": -9.26, "lower_mark_eV": -14.0, "upper_mark_eV": -6.9}, "Ge 4p": {"electrons_per_atom": 2.3, "centre_eV": null, "lower_mark_eV": null, "upper_mark_eV": -2.3}, "Si 3p": {"electrons_per_atom": 2.3, "centre_eV": null, "lower_mark_eV": null, "upper_mark_eV": -2.4}, "Se 4p": {"electrons_per_atom": 4.8, "centre_eV": -1.5, "lower_mark_eV": -4.6, "upper_mark_eV": -0.3}}, "shares_within_0.3_eV_of_the_valence_band_top_percent": {"Se 4p": 98, "the rest": 2}, "shares_within_0.3_eV_of_the_conduction_band_bottom_percent": {"Se 4p": 46, "Ge 4s": 24, "Si 3p": 5, "Ge 4p": 5, "the rest": 21}, "shares_of_the_highest_filled_state_percent": {"Se 4p": 99, "the rest": 1}, "shares_of_the_lowest_empty_state_percent": {"Se 4p": 40, "Ge 4s": 22, "Ge 4p": 6, "Si 3p": 5, "the rest": 27}}, "ground_state": {"method": "r²SCAN+rVV10", "program": "our DFT code", "energy_above_hull_meV_per_atom": 1, "magnetic_order": "none"}, "notes_on_the_results": {"notes": ["Part of Ge 4p lies far down, among the s bands, which pull its lower mark down to −12.3 eV, and can pull its centre too, which comes out at −5.21 eV, so neither is given as a value.", "Part of Si 3p lies far down, among the s bands, which pull its lower mark down to −12.3 eV, and can pull its centre too, which comes out at −5.50 eV, so neither is given as a value.", "The highest energy at which Rb 4p holds most of the states is −10.10 eV, and the next band begins 2.75 eV above that.", "The remaining notes are on the crystal's structure and ground state.", "The crystal's relaxation began in space group P1 with 12 atoms in the primitive cell, and ended within 0.03 Å of the higher symmetry of space group Cm."]}, "run_times": {"this_property": ["Our DFT code, r²SCAN+rVV10 single point with density of states (12 atoms, 48 k-points, 504-point k-mesh for the density of states): 3.2 min on 16 vCPUs (Intel Xeon)."]}}